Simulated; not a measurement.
{"film": "amorphous In–Ga–Zn oxide (In:Ga:Zn = 2:3:1)", "defect": "an added O₂ molecule", "series": "O₂ molecules in amorphous In–Ga–Zn oxide (In:Ga:Zn = 2:3:1), from site to site", "method": "Plane-wave PAW DFT in our DFT code, at the one k-point (¼, ¼, ¼) and at the film's own fixed lattice. r²SCAN found the structures, with the middle of a smooth cutoff at 330 eV in the searches and then at 540 eV. HSE06, DD-PBE0 and HISS are single points at those structures, at 510 eV. DD-PBE0 has 1/ε∞ = 0.282 of exact exchange, by the film's calculated ε∞, and HISS is a double range-separated hybrid. An even number of electrons was relaxed without spin, and then tested for a lower magnetic state in r²SCAN, but not in the hybrids. \"HSE06, relaxed\" is no single point, but has each structure converged again in HSE06. At each charge DFT relaxed starting structures about the site. Where a first round of those gave a form of the wanted sort, with an even number of electrons, a learned potential proposed more. The lowest form of that sort was taken, which needn't be the lowest in the cell. Where hops were searched, it then settled, step by step, into any lower minimum that it reaches with its charge kept, either over less than 0.2 eV or, if that minimum is no hop away, by a way no higher than its lowest hop. The film wasn't annealed about it. The two added O stay bonded: as a molecule at 0, a superoxide at −1 and a peroxide at −2. Unlike other even forms, the molecule was relaxed with spin, as a triplet, and has to keep at least 1.4 of its spin of 2 on its own atoms. Two separate added O may lie lower, and so may the charge −4, as two oxide ions. The first starts lay within about 3.5 Å of the chosen O, and were followed wherever they relaxed to. No dispersion correction was added, which would lower a molecule's energy in the film. Its turning and rattling are treated as harmonic vibrations, which is crude in a wide void. A formation energy has the Fermi level at the same method's conduction edge, counts O from ½O₂ at rest, and has Kumagai and Oba's correction for a charge's images. A level (q/q′) is the Fermi level at which those charges' lowest forms tie. Unless they say otherwise, levels are counted from the same method's conduction edge in the perfect cell, with its atoms at rest, so a positive one is in the band. The valence edge is that cell's highest filled level, and a level under it means that the holes would rather be in the band. Two charges' forms may lie at different places, and what is calculated from both then includes the energy of that move. The edges are from a 2×2×2 mesh through Γ. Electrons that spread over more than a quarter of the atoms are the band's, and give no value. Atoms' charges and spins, lengths and harmonic wavenumbers are r²SCAN's, the last with all but the defect's own atoms held. A free energy adds the ideal gases, those atoms' modes and an O₂'s spin states, less the chosen O's three modes for each O of the film that those atoms include or replace, and no other change in the film's vibrations or edges. To see whether the glass itself had relaxed, each of r²SCAN's forms was undone and relaxed, which can miss a gain. A form one hop away wasn't, and may include one. It's the end of a hop that was recorded, and others may end lower. In, Ga and Zn count as bonded to O, F or N within 2.65, 2.35 and 2.5 Å, and to Cl within 0.35 more. Two anions are bonded within 2.1 Å, or 2.3 with Cl. A metal's count of O leaves out an added O₂. Its bond to O is broken or made if it passes that length by 0.15 Å on both sides. Coordinates are in Å from the middle of the defect's anions, or from the O that has most of a lone hole, as are a form's distances to the chosen site and to other forms. The film's change leaves out any atom that is added or taken out, with its bonds.", "film's_making": "The film is modelled by 8 cubic, periodic and stoichiometric cells of 174 atoms, with no surface and no hydrogen of their own. A learned potential cooled each from a melt, at 10 K/ps from 1,900 to 700 K, at no pressure. r²SCAN relaxed the cells to zero pressure, though a cube keeps a shear stress of about 1 GPa, and aged them: it put a vacancy (neutral, and +2) or a proton at each O, or a hydride beside each metal atom, relaxed, undid that and relaxed again, and kept any form that was over 0.04 eV lower with no O–O or metal–metal bond. A wider search can still find lower ones. A sputtered or ALD film isn't made so, and its structure may differ.", "known_errors": "At 30 sites of ten such defects in three compositions, r²SCAN's search was repeated with up to twice the starts and other random shakes. Of their 55 forms, 51 kept their energy within 0.05 eV. The other four differed by 0.3 to 0.5 eV (20 to 35% of r²SCAN's mean gap), two each way, so a search can miss a lower form. In cells four times as large, relaxed again in r²SCAN at the lower cutoff and with no new search, 55 formation energies moved by 0.13 eV, and 39 levels by 0.12 (root mean squares; both about 9% of that gap). Those of charged added O, of two holes and of two trapped electrons moved by up to 0.5. At the same structures, 16 r²SCAN levels differed in VASP by 0.04 eV, and 47 formation energies by 0.08 (root mean squares; 3 and 6% of that gap). From each method's conduction edge, 27 two-electron levels of added O, and of N, F or Cl in an O's place, lay on average 0.60 eV higher in r²SCAN than in the RPA with G₀W₀'s edge, and 0.42 higher in HSE06 (20 and 14% of G₀W₀'s gap). DD-PBE0's and HISS's differed from the RPA's by 2 and 4% of it (root mean squares).", "lab_check": "No energy or level of this defect in an amorphous film was compared with a measurement, so those and their trends with composition are unchecked. We found no sound measured energy of a peroxide of In, Ga or Zn. In crystals, the enthalpies of making Li₂O₂, SrO₂ and BaO₂ from their metals' oxides and O₂ were compared with measured ones, at 298 K and with r²SCAN's harmonic modes. HSE06's were too high by 0.29 eV for each added O (a root mean square; 49% of their size), which misses our bar of 0.2 eV, DD-PBE0's by 49%, HISS's by 41% and r²SCAN's by 27%. HSE06's changes between metals were off by 17% of the measured changes, within our bar of 50%. HSE06's gap of amorphous InGaZnO₄ is 21% under measured ones, and DD-PBE0's and HISS's are 8 to 9% over.", "cell": {"atoms": "In24 Ga36 Zn12 O102", "side_Å": 13.03, "film's_density_g/cm³": 5.81}, "site": "cell 1, site 120, an O that was chosen beside its cell's widest void", "cell's_gap_eV": {"r²SCAN": 1.36, "HSE06": 2.52, "DD-PBE0": 3.54, "HISS": 3.45, "HSE06, relaxed": 2.57}, "calculated_static_permittivity_in_the_correction": 12.9, "charges": [{"charge": "0", "starting_structures": "26, of which 1 shared their charge with a band, or had another spin on the molecule", "it_is": "a triplet O₂ molecule", "bonds": ["O–O at 1.204 Å"], "its_anions": [{"atom": "O", "its_metals_(and_how_many_O_each_has)": "none", "Bader_charge_e": -0.02, "spin": 0.96}, {"atom": "O", "its_metals_(and_how_many_O_each_has)": "none", "Bader_charge_e": -0.07, "spin": 0.92}], "from_the_chosen_site_Å": 2.89, "film's_change": {"furthest_move": "O by 1.22 Å", "move_over_0.5_Å": "3 O", "bonds_made": "1 Ga–O"}, "its_own_atoms'_wavenumbers_cm⁻¹": [1596, 219, 200, 147, 122, 94], "formation_energy_eV": {"r²SCAN": 0.74, "HSE06": 1.16, "DD-PBE0": 1.14, "HISS": 1.11, "HSE06, relaxed": 1.15}, "to_add_for_a_free_energy_eV": {"against": "0.2 bar of O₂", "100 °C": 0.63}}, {"charge": "−1", "starting_structures": "14", "it_is": "a superoxide ion", "bonds": ["O–O at 1.345 Å"], "its_anions": [{"atom": "O", "its_metals_(and_how_many_O_each_has)": "Ga at 2.14 Å (4 O), In at 2.53 Å (5 O), In at 2.55 Å (5 O)", "Bader_charge_e": -0.45, "spin": 0.43}, {"atom": "O", "its_metals_(and_how_many_O_each_has)": "In at 2.35 Å (4 O), In at 2.62 Å (4 O)", "Bader_charge_e": -0.44, "spin": 0.41}], "from_the_chosen_site_Å": 3.66, "film's_change": {"furthest_move": "O by 1.79 Å", "move_over_0.5_Å": "3 O", "bonds_broken": "1 In–O and 1 Ga–O", "bonds_made": "1 Ga–O"}, "its_own_atoms'_wavenumbers_cm⁻¹": [1092, 377, 301, 280, 198, 146], "formation_energy_eV": {"r²SCAN": 0.58, "HSE06": 0.86, "DD-PBE0": 0.39, "HISS": 0.28, "HSE06, relaxed": 0.78}, "of_which_the_images'_correction_in_r²SCAN_eV": 0.11, "to_add_for_a_free_energy_eV": {"against": "0.2 bar of O₂", "100 °C": 0.7}}, {"charge": "−2", "starting_structures": "40", "it_is": "a peroxide ion", "bonds": ["O–O at 1.490 Å"], "its_anions": [{"atom": "O", "its_metals_(and_how_many_O_each_has)": "Ga at 1.99 Å (5 O), In at 2.28 Å (5 O), In at 2.52 Å (5 O)", "Bader_charge_e": -0.74}, {"atom": "O", "its_metals_(and_how_many_O_each_has)": "In at 2.28 Å (4 O), In at 2.29 Å (4 O), In at 2.52 Å (5 O)", "Bader_charge_e": -0.73}], "from_the_chosen_site_Å": 3.54, "film's_change": {"furthest_move": "O by 1.78 Å", "move_over_0.5_Å": "3 O", "bonds_broken": "1 In–O", "bonds_made": "1 Ga–O"}, "atoms_within_3.5_Å_xyz": "O 0.73 -0.04 -0.16; O -0.73 0.04 0.16; Ga 1.15 -0.22 -2.10; In 0.52 1.08 2.08; In -1.10 2.08 -0.78; In -1.35 -2.00 -0.67; O 0.32 2.58 0.62; O -0.43 -1.21 -2.36; In 1.95 -1.74 0.72; O 1.18 -0.87 2.41; O 0.17 -3.00 0.33; O -0.03 1.61 -2.57; O 2.77 -1.25 -1.12; O -1.18 0.46 3.08; Zn -2.38 -0.82 2.20; O -3.04 1.36 -0.62; O 2.50 1.13 -2.11", "its_own_atoms'_wavenumbers_cm⁻¹": [870, 472, 390, 322, 297, 248], "highest_filled_Kohn–Sham_level,_where_it's_over_the_valence_edge_and_lies_at_the_defect,_from_the_conduction_edge_eV": {"HSE06, relaxed": -2.16}, "formation_energy_eV": {"r²SCAN": -0.46, "HSE06": -0.38, "DD-PBE0": -1.27, "HISS": -1.4, "HSE06, relaxed": -0.46}, "of_which_the_images'_correction_in_r²SCAN_eV": 0.45, "to_add_for_a_free_energy_eV": {"against": "0.2 bar of O₂", "100 °C": 0.76}}], "between_the_charges'_forms_in_r²SCAN_Å": {"0 and −1": 5.9, "0 and −2": 5.8, "−1 and −2": 0.1}, "levels_from_the_conduction_edge_eV": {"(0/−2)": {"r²SCAN": -0.6, "HSE06": -0.77, "DD-PBE0": -1.21, "HISS": -1.25, "HSE06, relaxed": -0.8}, "(0/−1)": {"r²SCAN": -0.15, "HSE06": -0.3, "DD-PBE0": -0.75, "HISS": -0.82, "HSE06, relaxed": -0.37}, "(−1/−2)": {"r²SCAN": -1.04, "HSE06": -1.23, "DD-PBE0": -1.67, "HISS": -1.68, "HSE06, relaxed": -1.24}}, "correlation_energy_U,_the_second_electron's_level_less_the_first's_eV": {"r²SCAN": -0.89, "HSE06": -0.93, "DD-PBE0": -0.92, "HISS": -0.86, "HSE06, relaxed": -0.87}, "stablest_of_these_charges_at_the_conduction_edge,_before_any_hop": {"r²SCAN": "−2", "HSE06": "−2", "DD-PBE0": "−2", "HISS": "−2", "HSE06, relaxed": "−2"}, "those_methods_agree_on_it": true, "note_on_the_runs": "A run of rough relaxations has up to four, with the time of all and the steps of the longest.", "run_times": ["rough r²SCAN relaxations of a search, in our DFT code, 7 runs (176 atoms): 206 to 1,561 s each on 8 vCPUs (AMD EPYC, AMD EPYC 9755, Intel Xeon).", "rough r²SCAN relaxations of a search, in our DFT code, 28 runs (174 to 176 atoms): 96 to 1,622 s each on 4 vCPUs (AMD EPYC, Intel Xeon).", "relaxations with a learned potential, and not DFT, 2 runs (176 atoms): 6 to 8 s each on one shared H100.", "r²SCAN relaxation and single point, in our DFT code (176 atoms): 514 s on 16 vCPUs (AMD EPYC).", "single points in HSE06, DD-PBE0, HISS, with the search for lower states, in our DFT code, 3 runs (176 atoms): 44 to 196 s each on one H100.", "HSE06 relaxation and single point, in our DFT code, 3 runs (176 atoms): 34 to 75 s each on one H100.", "r²SCAN force constants by finite differences, in our DFT code, 4 runs (174 to 176 atoms): 220 to 990 s each on 8 vCPUs (AMD EPYC).", "r²SCAN relaxation and single point, in our DFT code, 2 runs (176 atoms): 242 to 582 s each on 8 vCPUs (AMD EPYC).", "the molecule O₂ in each method, in our DFT code (2 atoms): 42 s on one H200.", "rough r²SCAN relaxations of a search, in our DFT code (174 atoms): 13 s on one H200.", "r²SCAN relaxation and single point, in our DFT code (174 atoms): 17 s on one H200.", "single points in HSE06, DD-PBE0, HISS, with the search for lower states, in our DFT code (174 atoms): 57 s on one H200.", "HSE06 relaxation and single point, in our DFT code (174 atoms): 25 s on one H200.", "single points in r²SCAN, HSE06, DD-PBE0, HISS, with the search for lower states, in our DFT code (174 atoms): 138 s on one H200.", "single points in HSE06, with the search for lower states, in our DFT code (174 atoms): 40 s on one H200."]}